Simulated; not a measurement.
{"formula": "PbZnInBr5", "space_group": "C2/c", "property": "electric field gradients and quadrupole couplings", "method": {"name": "r²SCAN+rVV10", "program": "dft", "known_error": "In our tests on 74 crystals, 83 quadrupole couplings of various elements lay typically 10% from the measured ones, and within 25% four times in five, though small ones can be far off."}, "notes": ["The gradients are for atoms at rest. Vzz is the tensor's principal value of largest size. A coupling is the size of eQVzz/h, for the isotope's tabulated quadrupole moment Q (Stone, IAEA, INDC(NDS)-0833, 2021). A site's number counts its element's sites in the structure's order.", "Spin–orbit coupling is left out, which can move the gradients at and beside Pb and In. In our tests it moved some heavy elements' by next to nothing, and Bi's in Bi₂Se₃ by over half.", "We haven't compared a gradient at Pb with measurement, so the known error doesn't cover it.", "The remaining notes are on the crystal's structure and ground state.", "Without spin–orbit coupling, the gap in r²SCAN+rVV10 of a halide of Tl or Pb is typically about 10% too narrow.", "With spin–orbit coupling a gap in r²SCAN+rVV10 is usually too narrow, so it needn't be nearer the real one than the gap without."], "values": {"sites": {"Pb": {"Vzz_1e21_V_per_m2": -17.1, "asymmetry": 0.13}, "Zn": {"Vzz_1e21_V_per_m2": -1.22, "asymmetry": 0.37, "isotope": "67Zn", "quadrupole_coupling_size_MHz": 3.59, "highest_NQR_line_MHz": 1.05}, "In": {"Vzz_1e21_V_per_m2": 6.33, "asymmetry": 0.51, "isotope": "115In", "quadrupole_coupling_size_MHz": 118, "highest_NQR_line_MHz": 19.3}, "Br1": {"Vzz_1e21_V_per_m2": -15.8, "asymmetry": 0.32, "Vzz_axis": "at 88° to its shortest bond (to Pb)", "isotope": "79Br", "quadrupole_coupling_size_MHz": 118, "highest_NQR_line_MHz": 60.1}, "Br2": {"Vzz_1e21_V_per_m2": 21.8, "asymmetry": 0.51, "Vzz_axis": "towards a neighbouring Zn", "isotope": "79Br", "quadrupole_coupling_size_MHz": 163, "highest_NQR_line_MHz": 84.9}, "Br3": {"Vzz_1e21_V_per_m2": 21.3, "asymmetry": 0.36, "Vzz_axis": "towards a neighbouring Zn", "isotope": "79Br", "quadrupole_coupling_size_MHz": 159, "highest_NQR_line_MHz": 81.2}}}, "structure": {"cell": {"a": 9.384, "b": 12.644, "c": 10.167, "beta": 114.07}, "sites": [["Pb", "4a", 0, 0, 0], ["Zn", "4e", 0, 0.3174, 0.25], ["In", "4e", 0, 0.6431, 0.25], ["Br", "4e", 0, 0.8875, 0.25], ["Br", "8f", 0.1354, 0.2119, 0.1398], ["Br", "8f", 0.1708, 0.4245, 0.4501]], "relaxed_in": "r²SCAN+rVV10", "starting_structure": "a calculated one from the Alexandria database"}, "ground_state": {"method": "r²SCAN+rVV10", "program": "dft", "energy_above_hull_meV_per_atom": 58, "magnetic_order": "none"}, "notes_on_the_results": {"notes": ["By Löwdin's projections, Br1's p orbital along the axis of Vzz holds 1.93 electrons, and the two across it 1.73 each on average; Br2's p orbital along the axis of Vzz holds 1.74 electrons, and the two across it 1.88 each on average; Br3's p orbital along the axis of Vzz holds 1.75 electrons, and the two across it 1.88 each on average. These counts move charge from anions to cations, so they compare only between sites with like neighbours, and to about 0.03 electron. In our tests an imbalance of under 0.2 electron followed the gradient poorly."]}, "run_times": {"this_property": ["r²SCAN+rVV10 single point with electric field gradients (16 atoms, 84 k-points): 15 s on 16 vCPUs (Intel Xeon).", "r²SCAN+rVV10 single point (16 atoms, 84 k-points): 20 s on 16 vCPUs (Intel Xeon).", "Together these used 9.3 vCPU-minutes."]}}